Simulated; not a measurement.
{"property": "adsorption energy beyond DFT", "adsorbate": "F", "adsorbate_name": "fluorine atom", "adsorbate_formula": "F", "surface": "bare Ru(0001)", "series": ["Adsorption of single atoms on bare Ru(0001), changing the element", "Adsorption of the radicals CH3, NH2, OH and F on bare Ru(0001), changing the element", "Adsorption of F on the close-packed faces of bare metals, changing the metal", "Adsorption of F on the metals, nitrides and oxides that meet in selective deposition, changing the surface", "Adsorption of F on Ru(0001), changing how the surface is ended"], "definition": "The energy of the slab with one adsorbate, less those of the relaxed clean slab and the free adsorbate, so that a negative one means binding. It has no zero-point, thermal or spin–orbit term.", "slab": "The slab was cut from the bulk crystal, with 4 atomic layers. The lowest 2 are held at the bulk's places. Its cell has 64 Ru, and one adsorbate on one side, which is 0.99 per nm².", "structures": "A value beyond DFT is from single points on r²SCAN+rVV10's lattice and structures, and not at its own minimum. The structure with the adsorbate is the lowest found in which it stays whole, from poses that learned potentials proposed. It is bonded to 3 Ru of the surface, in a hollow with no atom of the next layer beneath it.", "methods": {"RPA": "Exact exchange and the RPA's correlation on PBEsol's orbitals, with PAW, cutoffs of 570 eV for the orbitals and 200 eV for the response, and the DFT code's own corrections for that cutoff and for the mesh. It takes the whole slab, without spin, in a cell 20 Å high, with a shifted 2×2 mesh, and the free adsorbate in a box, spin-polarised, with 1 unpaired electron. The slab has Fermi–Dirac smearing of 0.1 eV.", "the functionals": "Plane-wave PAW DFT, with a dipole correction and Gaussian smearing of 0.2 eV, extrapolated to none. r²SCAN+rVV10 relaxed the slabs at a cutoff of 570 eV with a shifted 2×2 mesh, and their energies are single points with a shifted 3×3 mesh. rev-vdW-DF2, vdW-DF2 and RPBE each relaxed the lowest structure and its references again, with no search of its own (so a looser form may be lower in it) and with the slab scaled to its own lattice, at 510 eV (570 for vdW-DF2). The free adsorbate is in a box, at Γ with 0.01 eV of smearing. The DFT code's cutoffs are the middle of a smooth edge, and its single points have its search for lower electronic states. The slab's runs have no spin, and that with the adsorbate was tested for a magnetic state."}, "known_errors": {"beyond DFT": "This sort of face and adsorbate is unchecked against measurements. Against 14 measured energies of H, O, I, CH₃, CO and NO on late transition metals, RPA erred by 0.12 eV (6%) on average, which met our marks; r²SCAN+rVV10 erred by 0.54 eV (27%) in the same cases. In tests of convergence alone, a finer mesh or a higher response cutoff moved the RPA by 0.01 eV (1%) on average.", "the functionals": "Against 21 measured energies of atoms, CH₃, CO and NO on late transition metals, most at a higher coverage than ours, r²SCAN+rVV10 failed our check. It missed them by 0.55 eV on average (23% of their mean), always binding too strongly, and changes between like cases by 0.14 eV (38%). The other methods' errors in the energies were 20% in rev-vdW-DF2, 8% in vdW-DF2 and 8% in RPBE. For CO and NO alone r²SCAN+rVV10's error was 51%, and it put CO on another site on 4 of 5 metals where it is measured on top. None of those adsorbates had F. Against the RPA on its own structures, on Cu, Ru, Mo and TiN, r²SCAN+rVV10 bound molecules more strongly by 0.42 eV on average (44%, in 38 cases), and atoms and radicals by 0.45 eV (12%, in 17). rev-vdW-DF2 did so by 21% and 13%. In 70 random cases, two searches that were at least as thorough as this one differed by over 0.05 eV in five (by up to 1.2 eV, or about 50%), and in a sixth only one of them found a minimum with the molecule whole. So a lower structure is missed in a few per cent or more. In 25 cases, 1.3 to 2 times the area moved the energy by 0.02 eV on average (1%), and 0.19 at most. On ten metallic faces two more held layers moved CO's and O's energies by 0.06 eV on average (2%), and by 0.13 at most."}, "adsorption_energy_eV": {"RPA": -3.43, "r²SCAN+rVV10": -4.2, "rev-vdW-DF2": -4.28, "vdW-DF2": -4.03, "RPBE": -3.78}, "agreement": "All the methods agree on the sign.", "structure": {"about": "In Å, from the slab's nearest atom, with z along the outward normal.", "cell_ang": [[10.788, 0.0, 0.0], [-5.394, 9.343, 0.0], [0.0, 0.0, 23.0]], "adsorbate": ["F 1.31 -0.76 1.63"], "nearest_atoms_of_the_slab": ["Ru 0.00 0.00 0.00", "Ru 2.67 0.00 -0.01", "Ru 1.33 -2.31 -0.01", "Ru -1.39 -2.34 -0.01", "Ru 1.34 2.38 -0.01", "Ru 4.06 -2.34 -0.01", "Ru -0.02 -1.55 -2.07", "Ru 1.34 0.79 -2.07", "Ru 2.69 -1.55 -2.07", "Ru -2.72 0.01 -0.01"]}, "run_times": ["the RPA on PBEsol's orbitals, in the DFT code, 2 runs (64 to 65 atoms): 117 to 127 s each on one H200.", "the RPA on PBEsol's orbitals, in the DFT code (1 atoms): 12 s on one H100."]}